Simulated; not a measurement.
{"formula": "TiCuAuAl", "space_group": "F-43m", "property": "Bader charges", "method": {"name": "r²SCAN, with Bader's analysis of the density", "program": "our DFT code", "known_error": "In our tests on over 100 crystals, our DFT code's and VASP's mean charges of an element differed by 0.01 e in the median, and by about 0.3 e at most, in perchlorates, where our DFT code's match a calculation with all the electrons."}, "notes": ["A Bader charge is not an oxidation state: in a salt it's usually smaller, and in an alloy it also counts how the atoms share the space.", "Our own script averages the atoms' charges, and gives any maximum of the density on a bond between two like atoms of a non-metal or metalloid to those atoms.", "Electrons between the atoms, as in an electride, count as an atom's unless the density has a maximum there.", "The values leave out spin–orbit coupling."], "structure": {"cell": {"a": 6.219}, "sites": [["Ti", "4a", 0, 0, 0], ["Cu", "4c", 0.25, 0.25, 0.25], ["Au", "4d", 0.75, 0.75, 0.75], ["Al", "4b", 0.5, 0.5, 0.5]], "relaxed_in": "r²SCAN", "starting_structure": "a calculated one from the Open Quantum Materials Database"}, "values": {"mean_charges_e": {"Ti": 1.45, "Cu": -0.76, "Au": -2.2, "Al": 1.51}, "mean_basin_volumes_Å3": {"Ti": 10.1, "Cu": 16.0, "Au": 25.6, "Al": 8.4}}, "ground_state": {"method": "r²SCAN", "program": "our DFT code", "energy_above_hull_meV_per_atom": 46, "magnetic_order": "none"}, "run_times": {"this_property": ["Our DFT code, r²SCAN single point with Bader charges (4 atoms, 15×15×15 k-mesh): 13 s on 4 vCPUs (AMD EPYC)."]}}